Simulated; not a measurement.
{"formula": "BaMo2TeO9", "space_group": "P2_1", "property": "Bader charges", "method": {"name": "r²SCAN, with Bader's analysis of the density", "program": "our DFT code", "known_error": "In our tests on over 100 crystals, our DFT code's and VASP's mean charges of an element differed by 0.01 e in the median, and by about 0.3 e at most, in perchlorates, where our DFT code's match a calculation with all the electrons."}, "notes": ["Sites are numbered by element in the order of the structure's list, and are given only where an element's atoms differ by 0.05 e or more.", "A Bader charge is not an oxidation state: in a salt it's usually smaller, and in an alloy it also counts how the atoms share the space.", "Our own script averages the atoms' charges, and gives any maximum of the density on a bond between two like atoms of a non-metal or metalloid to those atoms.", "The values leave out spin–orbit coupling.", "The remaining notes are on the crystal's structure and ground state.", "In a wide-gap oxide of Ti, V, Nb, Ta, Mo or W, the gap in r²SCAN is typically 0 to 15% below the measured edge of absorption, by our tests."], "values": {"mean_charges_e": {"Ba": 1.72, "Mo": 2.8, "Te": 2.45, "O": -1.08}, "charges_of_unlike_sites_e": {"O1": -1.1, "O2": -1.23, "O3": -1.25, "O4": -1.22, "O5": -1.0, "O6": -0.98, "O7": -1.09, "O8": -0.92, "O9": -0.96}, "mean_basin_volumes_Å3": {"Ba": 23.8, "Mo": 9.0, "Te": 17.2, "O": 14.0}}, "structure": {"cell": {"a": 5.566, "b": 7.488, "c": 8.852, "beta": 90.74}, "sites": [["Ba", "2a", 0.2221, 0, 0.4333], ["Mo", "2a", 0.2759, 0.5273, 0.2719], ["Mo", "2a", 0.2893, 0.7065, 0.8254], ["Te", "2a", 0.1168, 0.2682, 0.9227], ["O", "2a", 0.0029, 0.1492, 0.6947], ["O", "2a", 0.0393, 0.4864, 0.8312], ["O", "2a", 0.0484, 0.3492, 0.1289], ["O", "2a", 0.2103, 0.6868, 0.0578], ["O", "2a", 0.211, 0.7237, 0.6343], ["O", "2a", 0.2737, 0.3727, 0.4183], ["O", "2a", 0.4716, 0.9081, 0.8566], ["O", "2a", 0.4844, 0.0495, 0.171], ["O", "2a", 0.4823, 0.6845, 0.3363]], "relaxed_in": "r²SCAN", "starting_structure": "a measured one from the Crystallography Open Database"}, "ground_state": {"method": "r²SCAN", "program": "our DFT code", "energy_above_hull_meV_per_atom": 4, "magnetic_order": "none"}, "run_times": {"this_property": ["Our DFT code, r²SCAN single point with Bader charges (26 atoms, 112 k-points): 24 s on 16 vCPUs (AMD EPYC)."]}}